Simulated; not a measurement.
{"formula": "Tl3TiF6", "space_group": "Immm", "property": "surface energy and band edges", "of": {"face": "(1 0 1)", "terminations": ["half a plane of Tl, with Tl at 1.07 Å and 2 F at 1.27 Å beneath it as cut", "half a plane of Tl, with Tl at 1.07 Å and 2 F at 1.27 Å beneath it as cut"]}, "method": {"name": "r²SCAN+U (U = 1.4 eV on Ti) on a slab", "program": "dft"}, "notes": ["The cut leaves half of one plane on each side, and a face that ends in a whole plane can have very different values.", "The cut breaks 23.1 Tl–F (2.66 to 2.98 Å) bonds per nm², for the two new faces together.", "The slab's two sides end in the same planes, but their atoms may lie differently, so its energy and stress are their means, and any pair of numbers has one for each.", "The slab is bare and stoichiometric. A learned potential (PET-OMat) chose its cut and starting positions, from which r²SCAN+U relaxed it, with its middle held.", "The values leave out spin–orbit coupling.", "The remaining notes are on the crystal's structure and ground state.", "In our tests on five chlorides and bromides, the gap in r²SCAN with a U was up to 1.5 eV too narrow. We have tested no fluoride, whose gap may be several eV too narrow.", "With spin–orbit coupling a gap in r²SCAN+U is usually too narrow, so it needn't be nearer the real one than the gap without.", "r²SCAN+U can choose the wrong magnetic order, or give one to a crystal that really has none.", "A U can give moments to a compound with one d electron that really has none, as it does the metal SrVO₃, and VO₂, whose ions really pair.", "With a U, an order of the d orbitals can distort a crystal far more than it really does."], "caution": "Some of these results are doubtful; see the notes after them.", "values": {"mean_surface_energy_J_per_m2": null, "ionisation_energy_eV": null, "electron_affinity_eV": null}, "structure": {"cell": {"a": 5.97, "b": 7.056, "c": 9.308}, "sites": [["Tl", "2a", 0, 0, 0], ["Tl", "4j", 0.5, 0, 0.2869], ["Ti", "2c", 0.5, 0.5, 0], ["F", "4i", 0, 0, 0.2856], ["F", "8n", 0.2518, 0.3158, 0]], "relaxed_in": "r²SCAN+U (U = 1.4 eV on Ti)", "starting_structure": "a calculated one from the Materials Project", "slab": {"atoms": 60, "thickness_A": 15.1, "surface_cell": {"a": 6.56, "b": 11.94, "gamma": 85.0}}}, "ground_state": {"method": "r²SCAN+U", "program": "dft", "energy_above_hull_meV_per_atom": 51, "magnetic_order": "ferromagnetic", "kind_of_order_is_decided_in_this_method": false}, "notes_on_the_results": {"notes": ["Those differ slightly, which adds to the error of any difference between the runs, and can by itself fail a check.", "More than 3.5 Å below the face, neighbouring atoms move 1.2 Å against each other as the slab relaxes, so it may no longer be a piece of this crystal. So its figures are unreliable, and none is given as a value.", "In the slab, the orbitals that have a U started from the crystal's own filling. The free atoms were slightly shaken. Some or all of the outer Ti ions ended in another filling than the crystal's. The outer ions' other fillings weren't searched, and one may lie lower.", "The remaining notes are on the crystal's structure and ground state.", "The crystal's relaxation began in space group Fm-3m with 10 atoms in the primitive cell, and didn't keep that symmetry.", "Another structure of this formula, one from the Materials Project in space group Immm too but with its atoms arranged differently, lies 6 meV per atom below the crystal.", "The magnetic order is undecided, since the lowest states are too close to rank with confidence."], "on_the_method": {"known_error": "None applies, since it gives no value."}}, "run_times": {"this_property": ["The learned potential PET-OMat, first guess at the structure, which DFT may not use (10 atoms): 8 s on 4 vCPUs (AMD EPYC).", "The learned potential PET-OMat, screening and relaxations of candidate slabs, 3 runs (at most 96 atoms): from 3.4 min (1 face) to 13 min (12 faces) on 16 vCPUs (AMD EPYC), summing to 20 min.", "r²SCAN+U single point, 13 runs (spin-polarised): from 11 s (20 atoms, 40 k-points) to 11 min (60 atoms, 40 k-points, cell with vacuum) on 16 vCPUs, summing to 33 min.", "r²SCAN+U single point, 2 runs (spin-polarised): 37 s (10 atoms, 80 k-points) and 40 s (20 atoms, 30 k-points) on 4 vCPUs (Intel Xeon).", "r²SCAN+U relaxation in a fixed cell, 10 runs (spin-polarised): from 62 s (20 atoms, 30 k-points, 11 steps) to 42 min (60 atoms, 18 k-points, cell with vacuum, 16 steps) on 16 vCPUs, summing to 92 min.", "r²SCAN+U relaxation in a fixed cell, with its SCF unconverged (60 atoms, 6 k-points, spin-polarised, cell with vacuum): 9.7 min on 16 vCPUs (AMD EPYC).", "r²SCAN+U relaxation in a fixed cell (60 atoms, 6 k-points, spin-polarised, cell with vacuum, 24 steps): 2.0 h on 32 vCPUs (AMD EPYC).", "r²SCAN+U single point (30 atoms, 16 k-points, spin-polarised, cell with vacuum): 10 min on 16 vCPUs (AMD EPYC).", "r²SCAN+U single point with band energies (60 atoms, 8 k-points, bands at 17 k-points, spin-polarised, cell with vacuum): 2.0 min on 16 vCPUs (AMD EPYC).", "r²SCAN+U single point with band energies (10 atoms, 45 k-points, bands at 1 k-point, spin-polarised): 17 s on 4 vCPUs (Intel Xeon).", "HSE06 single point with band energies (10 atoms, 45 k-points, bands at 5 k-points, spin-polarised): 13 s on 16 vCPUs (AMD EPYC).", "Together these used 109 vCPU-hours.", "These runs were for 5 cuts of its faces together."]}}